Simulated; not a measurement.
{"formula": "Y2Au2Zn15", "space_group": "R-3m", "property": "relaxed structure and formation energy", "method": {"name": "r²SCAN", "program": "dft", "known_error": "On alloys and other crystals with few anions or none in our tests, it missed measured formation enthalpies by 0.05 eV per atom and volumes by 1.5% on average. Its competing phases and elements may have used any of our builds. Put on one zero, their energies agreed within 0.13 meV per atom in nine of ten, but about one magnetic run in fifty ended in another state."}, "notes": ["A learned potential took the relaxation's first steps, and DFT finished it. No distortion of lower symmetry was looked for, except any that an order of spins or orbitals brings, so the crystal may be unstable against one.", "The values with spin–orbit coupling rest on a further run, with no atom moved. All the others leave it out.", "The hull is built from a list of measured and predicted phases of these elements, in the same method. Most of those were relaxed by a learned potential and then loosely by DFT, which in a few left the potential's cell as it was.", "In our tests the cohesive energies of 22 transition metals missed by 0.4 eV per atom on average, and a compound carries its elements' errors in proportion.", "The states at the Fermi level are averaged over about 0.1 eV.", "A label such as Zn1 counts that element's sites, in the structure's order.", "The formation energy is relative to hcp Y (ferromagnetic in r²SCAN, unlike the real metal; the moments lower that metal by about 40 meV per Y atom), fcc Au and hcp Zn.", "Our list of phases has no other structure of this formula, so none was compared."], "values": {"formation_energy_eV_per_atom": -0.324, "energy_above_hull_meV_per_atom": 4, "cohesive_energy_eV_per_atom": 2.28, "band_gap_eV": 0.0, "states_at_fermi_level_per_eV_per_atom": 0.31, "unenhanced_sommerfeld_coefficient_mJ_per_K2_per_mol_of_atoms": 0.74, "density_g_per_cm3": 8.57, "volume_Å3_per_atom": 15.83, "magnetic_order": "none", "formation_energy_with_spin_orbit_eV_per_atom": -0.328, "band_gap_with_spin_orbit_eV": 0.0, "states_at_fermi_level_with_spin_orbit_per_eV_per_atom": 0.32, "dimensions_of_bonding": 3, "is_polar": false, "nearest_neighbours_Å": {"Zn–Zn": 2.52, "Au–Zn": 2.68, "Y–Au": 3.01}, "neighbours": {"Y": "1 Au at 3.01 Å and 18 Zn at 3.15 to 3.44 Å", "Au": "12 Zn (3 at 2.68, 3 at 2.81 and 6 at 3.01 Å), 1 Au at 2.90 Å and 1 Y at 3.01 Å", "Zn1": "8 Zn (4 at 2.56 and 4 at 2.62 Å), 2 Au at 2.68 Å and 2 Y at 3.44 Å [icosahedron]", "Zn2": "8 Zn (2 at 2.56, 2 at 2.64 and 4 at 2.72 Å), 2 Au at 3.01 Å and 2 Y at 3.16 Å [distorted icosahedron]", "Zn3": "8 Zn (2 at 2.52, 2 at 2.62 and 4 at 2.72 Å), 1 Au at 2.81 Å and 3 Y (1 at 3.15, 1 at 3.36 and 1 at 3.39 Å) [distorted icosahedron]"}, "lowest_mixture_of_other_formulas": [{"formula": "Y2AuZn16", "space_group": "R3m", "share_of_atoms": 0.667, "formation_energy_eV_per_atom": -0.306, "structure_is_from": "Alexandria"}, {"formula": "YAu2Zn9", "space_group": "I4_1/amd", "share_of_atoms": 0.246, "formation_energy_eV_per_atom": -0.311, "structure_is_from": "Alexandria"}, {"formula": "YAu2Zn3", "space_group": "P6/mmm", "share_of_atoms": 0.088, "formation_energy_eV_per_atom": -0.538, "structure_is_from": "OQMD"}], "energy_above_that_mixture_meV_per_atom": 4}, "structure": {"cell": {"a": 8.927, "c": 13.075}, "sites": [["Y", "6c", 0, 0, 0.3407], ["Au", "6c", 0, 0, 0.1108], ["Zn", "9d", 0.5, 0, 0.5], ["Zn", "18f", 0.2954, 0, 0], ["Zn", "18h", 0.1614, 0.8386, 0.4873]], "relaxed_in": "r²SCAN", "before_relaxation": {"source": "a calculated one from the Alexandria database", "space_group": "R-3m", "cell": {"a": 9.049, "c": 13.238}, "sites": [["Y", "6c", 0, 0, 0.3401], ["Au", "6c", 0, 0, 0.1107], ["Zn", "9d", 0.5, 0, 0.5], ["Zn", "18f", 0.2964, 0, 0], ["Zn", "18h", 0.1609, 0.8391, 0.4857]]}}, "notes_on_the_results": {"notes": ["The relaxed crystal is itself among the listed phases, one from Alexandria.", "No lower state came from starting with parallel spins."]}, "run_times": {"relaxation_and_ground_state": ["The learned potential PET-MAD, first guess at the structure, which DFT may not use (19 atoms): 14 s on 4 vCPUs (Intel Xeon).", "r²SCAN single point, 2 runs (19 atoms): 17 s (32 k-points, spin-polarised) and 20 s (112 k-points, light settings) on 4 vCPUs (Intel Xeon).", "r²SCAN single point, 3 runs (19 atoms): from 7 s (112 k-points, spin-polarised, light settings) to 16 s (400 k-points) on 16 vCPUs (Intel Xeon), summing to 32 s.", "r²SCAN relaxation (19 atoms, 175 k-points, 5 steps): 25 s on 16 vCPUs (Intel Xeon).", "r²SCAN single point with band energies (19 atoms, 175 k-points, bands at 98 k-points): 31 s on 16 vCPUs (Intel Xeon).", "r²SCAN single point with density of states (19 atoms, 80 k-points, 640-point k-mesh for the density of states): 10 s on 16 vCPUs (Intel Xeon).", "r²SCAN+SOC single point with density of states (19 atoms, 80 k-points, 640-point k-mesh for the density of states): 56 s on 16 vCPUs (Intel Xeon).", "Together these used 44 vCPU-minutes."]}}